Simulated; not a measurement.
{"formula": "TlZnCrSe3", "space_group": "P2_1/m", "property": "relaxed structure and formation energy", "method": {"name": "r²SCAN", "program": "our DFT code", "known_error": "On compounds other than oxides and halides in our tests, it missed measured formation enthalpies by 0.06 eV per atom and volumes by 1.6% on average. Its competing phases and elements may have used any of our builds. Put on one zero, their energies agreed within 0.13 meV per atom in nine of ten, but about one magnetic run in fifty ended in another state."}, "notes": ["A learned potential took the relaxation's first steps, and DFT finished it. No distortion of lower symmetry was looked for, except any that an order of spins or orbitals brings, so the crystal may be unstable against one.", "The values with spin–orbit coupling rest on a further run, with no atom moved and the spins started along c. All the others leave it out. In our tests on six compounds, our DFT code and VASP differed by 0.01 eV per atom on average in the coupling's effect on the formation energy.", "The hull is built from a list of measured and predicted phases of these elements, in the same method. Most of those were relaxed by a learned potential and then loosely by DFT, which in a few left the potential's cell as it was.", "In our tests the cohesive energies of 22 transition metals missed by 0.4 eV per atom on average, and a compound carries its elements' errors in proportion.", "Without spin–orbit coupling, which lowers free atoms of Tl, Pb, Bi and Po, the cohesive energy is too high.", "A label such as Se1 counts that element's sites, in the structure's order.", "Our list of phases has no other structure of this formula, so none was compared.", "Its gap is called direct or indirect in the zone of the magnetic cell, which is twice as large as the crystal's primitive cell and folds its bands.", "r²SCAN can choose the wrong magnetic order, or give one to a crystal that really has none."], "caution": "Some of these results are doubtful; see the notes after them.", "structure": {"cell": {"a": 8.439, "b": 3.868, "c": 9.641, "beta": 110.74}, "sites": [["Tl", "2e", 0.221, 0.25, 0.2385], ["Zn", "2e", 0.0813, 0.25, 0.6094], ["Cr", "2e", 0.6694, 0.25, 0.1388], ["Se", "2e", 0.1241, 0.25, 0.869], ["Se", "2e", 0.5312, 0.25, 0.8634], ["Se", "2e", 0.7691, 0.25, 0.4431]], "relaxed_in": "r²SCAN", "before_relaxation": {"source": "a calculated one from the Alexandria database", "space_group": "P2_1/m", "cell": {"a": 8.449, "b": 3.888, "c": 9.74, "beta": 111.2}, "sites": [["Tl", "2e", 0.2203, 0.25, 0.2389], ["Zn", "2e", 0.0826, 0.25, 0.6097], ["Cr", "2e", 0.6693, 0.25, 0.1402], ["Se", "2e", 0.1257, 0.25, 0.8697], ["Se", "2e", 0.5314, 0.25, 0.866], ["Se", "2e", 0.7647, 0.25, 0.4423]]}}, "values": {"formation_energy_eV_per_atom": -0.718, "energy_above_hull_meV_per_atom": 48, "cohesive_energy_eV_per_atom": 3.16, "band_gap_eV": 0.93, "gap_is_direct": false, "least_direct_gap_eV": 1.04, "density_g_per_cm3": 6.3, "volume_Å3_per_atom": 24.53, "magnetic_order": "antiferromagnetic", "kind_of_order_is_decided_in_this_method": true, "net_moment_μB_per_formula_unit": 0.0, "formation_energy_with_spin_orbit_eV_per_atom": -0.692, "band_gap_with_spin_orbit_eV": 0.83, "dimensions_of_bonding": 3, "is_polar": false, "nearest_neighbours_Å": {"Zn–Se": 2.4, "Cr–Se": 2.49, "Tl–Se": 3.25}, "neighbours": {"Tl": "7 Se at 3.25 to 3.60 Å", "Zn": "4 Se (1 at 2.40, 2 at 2.46 and 1 at 2.55 Å) and 2 Zn at 2.83 Å [ZnSe₄ tetrahedron, angles 104 to 113°]", "Cr": "6 Se at 2.49 to 2.75 Å [CrSe₆ octahedron, uneven bonds, angles 84 to 98°]", "Se1": "1 Zn at 2.40 Å, 2 Cr at 2.62 Å and 3 Tl (2 at 3.34 and 1 at 3.36 Å)", "Se2": "3 Cr (1 at 2.49 and 2 at 2.57 Å) and 2 Tl at 3.25 Å", "Se3": "3 Zn (2 at 2.46 and 1 at 2.55 Å), 1 Cr at 2.75 Å and 2 Tl at 3.60 Å"}, "shortest_distances_of_other_pairs_Å": {"Zn–Cr": 3.23, "Cr–Cr": 3.7, "Tl–Tl": 3.87, "Tl–Zn": 3.88}, "lowest_mixture_of_other_formulas": [{"formula": "TlCrSe2", "space_group": "P-3m1", "share_of_atoms": 0.667, "formation_energy_eV_per_atom": -0.723, "structure_is_by_analogy": true}, {"formula": "ZnSe", "space_group": "F-43m", "share_of_atoms": 0.333, "formation_energy_eV_per_atom": -0.851, "structure_is_from": "the Materials Project"}], "energy_above_that_mixture_meV_per_atom": 48}, "notes_on_the_results": {"notes": ["Through its 7 Se, Tl shares faces with 2 Tl, edges with 2 Tl, 3 Zn and 4 Cr, and corners with 3 Zn and 6 Cr. Through its 4 Se, Zn shares edges with 3 Tl, 2 Zn and 2 Cr, and corners with 3 Tl, 2 Zn (Zn–Se–Zn 104°) and 1 Cr. Through its 6 Se, Cr shares edges with 4 Tl, 2 Zn and 4 Cr, and corners with 6 Tl and 1 Zn.", "The formation energy is relative to hcp Tl, hcp Zn, antiferromagnetic bcc Cr and trigonal Se.", "Without a U, the gap in r²SCAN of a compound with moments on an open d shell can be several times too narrow."]}, "run_times": {"relaxation_and_ground_state": ["The learned potential PET-OMat, first guess at the structure, which DFT may not use (12 atoms): 8 s on 4 vCPUs (AMD EPYC).", "Our DFT code, r²SCAN single point, 6 runs (12 atoms): from 11 s (48 k-points, light settings) to 26 s (48 k-points, spin-polarised, light settings) on 4 vCPUs (Intel Xeon), summing to 1.9 min.", "Our DFT code, r²SCAN single point, 10 runs (spin-polarised): from 9 s (24 atoms, 24 k-points, light settings) to 27 s (48 atoms, 21 k-points, light settings) on 16 vCPUs (Intel Xeon), summing to 2.5 min.", "Our DFT code, r²SCAN relaxation, 4 runs (spin-polarised): from 21 s (12 atoms, 60 k-points, 7 steps) to 49 s (24 atoms, 72 k-points, 4 steps) on 16 vCPUs (Intel Xeon), summing to 2.0 min.", "Our DFT code, r²SCAN single point with band energies, 4 runs (24 atoms, spin-polarised): from 35 s (24 k-points, bands at 14 k-points) to 84 s (72 k-points, bands at 86 k-points) on 16 vCPUs (Intel Xeon), summing to 4.3 min.", "Our DFT code, r²SCAN+SOC single point with band energies (24 atoms, 24 k-points, bands at 14 k-points): 84 s on 16 vCPUs (Intel Xeon).", "Together these used 2.9 vCPU-hours."]}}